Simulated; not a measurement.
{"formula": "BaCu(CO3)F2", "space_group": "P6_3/m", "property": "refractive index and optical absorption", "method": {"name": "r²SCAN by independent particles, moved to HSE06's gap, without excitons, local fields, phonons or spin–orbit coupling", "program": "dft", "known_error": "We have no test on magnets, and in our tests on 54 other crystals with direct gaps over 1.2 eV, it missed the refractive index measured below the gap by 3% on average."}, "notes": ["The onsets share the error of HSE06's gap. In our tests on nine magnetic oxides of copper, HSE06's gap was always wider than the measured one, by 1.4 eV on average.", "The remaining notes are on the crystal's structure and ground state.", "r²SCAN can choose the wrong magnetic order, or give one to a crystal that really has none."], "caution": "Some of these results are doubtful; see the notes after them.", "structure": {"cell": {"a": 4.913, "c": 9.475}, "sites": [["Ba", "2b", 0, 0, 0], ["Cu", "2c", "1/3", "2/3", 0.25], ["C", "2d", "2/3", "1/3", 0.25], ["O", "6h", 0.3805, 0.1075, 0.25], ["F", "4f", "1/3", "2/3", 0.0502]], "relaxed_in": "r²SCAN", "starting_structure": "a calculated one from the Open Quantum Materials Database"}, "values": {"refractive_index_at_long_wavelengths": 1.67, "electronic_permittivity": 2.78, "refractive_index_at_589_nm": 1.69, "refractive_index_at_589_nm_by_polarisation": {"across c": 1.73, "along c": 1.61}, "birefringence_at_long_wavelengths": 0.099, "birefringence_at_589_nm": 0.115, "abbe_number": 37, "onset_of_direct_absorption_at_1_per_μm_eV": 3.95, "onset_above_band_gap_eV": 0.11, "onset_of_direct_absorption_at_10_per_μm_eV": 4.0, "direct_absorption_at_589_nm_per_μm": 0, "efficiency_of_an_ideal_solar_cell_0.5_μm_thick_by_direct_absorption_percent": 0.0}, "ground_state": {"method": "r²SCAN", "program": "dft", "energy_above_hull_meV_per_atom": 8, "magnetic_order": "ferromagnetic", "kind_of_order_is_decided_in_this_method": false}, "notes_on_the_results": {"notes": ["Every transition is moved up by 2.66 eV, which makes the least direct gap 3.95 eV, as in HSE06. The band gap in HSE06 is 3.84 eV, and without phonons nothing is absorbed between the two.", "The transition across r²SCAN's least direct gap, at M, is weak: its Kane energy 2|p|²/m is 0.09 eV, as a mean over polarisations (0.14 across c and 0.00 along c). That is summed over the 2 transitions within about 0.03 eV of the lowest. No transition at that point up to 3.0 eV higher has a mean Kane energy of 1 eV. But absorption is strong just above that gap, so the transition across the least direct gap doesn't describe the edge.", "Some polarisation reaches 1 per μm at 3.95 eV, and each has done so by 5.57 eV. But they don't all reach it at once until 6.28 eV. By axis, it is first reached at 3.95 eV across c and 5.57 eV along c.", "Up to 11 eV, the mean ε₂, smoothed, has 7 peaks, of which the lowest in energy and the most prominent are 1.7 at 4.1 eV, 0.88 at 6.3 eV, 1.7 at 8.3 eV and 4.6 at 10.6 eV.", "The shift exceeds the gap that it corrects, so the strength of the absorption near the edge is uncertain. Where that absorption is strong, the index is uncertain too, even at long wavelengths. In a magnet one shift for all transitions is crude, and those within an ion's own shell, which colour many such crystals, are missing. Local fields, which are strong in a molecule or a molecular ion, would lower the index most along its bonds, and can halve the birefringence, though they hardly changed a carbonate's.", "The remaining notes are on the crystal's structure and ground state.", "The crystal lies 8 meV per atom above another structure of this formula, a measured one (COD 1000394) in space group Pbcm.", "The magnetic order is undecided, since the lowest states are too close to rank with confidence.", "Without a U, the gap in r²SCAN of a compound with moments on an open d shell can be several times too narrow."]}, "run_times": {"this_property": ["HSE06 single point with band energies (16 atoms, 75 k-points, bands at 5 k-points, spin-polarised): 56 s on 16 vCPUs (AMD EPYC).", "r²SCAN single point with independent-particle optics, 2 runs (16 atoms, 256 k-points, spin-polarised): 22 s (1 k-point for the optics, 31 empty bands) and 8.3 min (55 empty bands) on 16 vCPUs (AMD EPYC).", "Together these used 2.6 vCPU-hours."]}}